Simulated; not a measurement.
{"formula": "Rb2AgInF6", "space_group": "Fm-3m", "property": "spin–orbit splittings at the band edges", "method": {"name": "r²SCAN with spin–orbit coupling", "program": "dft", "known_error": "In our tests on 11 semiconductors with no atom heavier than tellurium, r²SCAN's split-off energies were typically 5% under the measured ones (in Carrier and Wei, arXiv:cond-mat/0403409), while its gaps are usually too narrow, and its spin splittings have had only one test against measurement (Sakano et al., arXiv:1205.3005)."}, "notes": ["The bands, and so the gap, were made self-consistent with spin–orbit coupling, with no atom moved.", "The crystal has an inversion, which with time reversal keeps every level twofold, so no band's spins are split.", "Coordinates of k are in the reciprocal axes of the conventional cell.", "The remaining notes are on the crystal's structure and ground state.", "r²SCAN puts Cu's and Ag's filled d levels too high, so such a compound's gap is typically 1 to 2 eV too narrow, and can close."], "structure": {"cell": {"a": 8.918}, "sites": [["Rb", "8c", 0.25, 0.25, 0.25], ["Ag", "4a", 0, 0, 0], ["In", "4b", 0.5, 0.5, 0.5], ["F", "24e", 0.2675, 0, 0]], "relaxed_in": "r²SCAN", "starting_structure": "a calculated one from the Materials Project"}, "values": {"r²SCAN_gap_without_the_coupling_eV": 2.35, "r²SCAN_gap_with_the_coupling_eV": 2.3, "valence_top_at": "near k = (0.67, 0, 0)", "conduction_bottom_at": "Γ", "valence_spin_splitting_meV": 0, "valence_spin_splitting_coefficient_α_eV_Å": 0, "conduction_spin_splitting_meV": 0, "conduction_spin_splitting_coefficient_α_eV_Å": 0}, "ground_state": {"method": "r²SCAN", "program": "dft", "energy_above_hull_meV_per_atom": 0, "magnetic_order": "none"}, "notes_on_the_results": {"notes": ["Without the coupling, neither edge is a threefold level that lies clear of the other bands, so no split-off energy is given."]}, "run_times": {"this_property": ["r²SCAN+SOC single point with band energies (10 atoms, 4×4×4 k-mesh, with a search for the band edges over many further k-points): 7 s on 16 vCPUs (AMD EPYC)."]}}